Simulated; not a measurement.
{"formula": "Fr4ZnAs2", "space_group": "R-3m", "property": "refractive index and optical absorption", "method": {"name": "r²SCAN+rVV10 by independent particles, moved to HSE06's gap, without excitons, local fields, phonons or spin–orbit coupling", "program": "dft", "known_error": "In our tests on 54 crystals with direct gaps over 1.2 eV, it missed the refractive index measured below the gap by 3% on average, while Abbe numbers were about a quarter too high, and absorption near the edge was often only half the measured."}, "notes": ["The remaining notes are on the crystal's structure and ground state.", "Nearly all the compounds of Fr from which the hull is built are copies of like elements' compounds, so a missing competing phase is likelier than usual."], "caution": "Some of these results are doubtful; see the notes after them.", "structure": {"cell": {"a": 6.3, "c": 28.289}, "sites": [["Fr", "6c", 0, 0, 0.2092], ["Fr", "6c", 0, 0, 0.3733], ["Zn", "3a", 0, 0, 0], ["As", "6c", 0, 0, 0.0808]], "relaxed_in": "r²SCAN+rVV10", "starting_structure": "a guess, made by putting other elements into another crystal's structure, with its cell estimated from like compounds, by learned potentials and a fit to DFT's volumes"}, "values": {"refractive_index_at_long_wavelengths": 2.41, "electronic_permittivity": 5.8, "refractive_index_at_589_nm": 3.09, "refractive_index_at_589_nm_by_polarisation": {"across c": 3.01, "along c": 3.25}, "birefringence_at_long_wavelengths": 0.235, "birefringence_at_589_nm": 0.247, "abbe_number": null, "onset_of_direct_absorption_at_1_per_μm_eV": 1.92, "onset_above_band_gap_eV": 1.05, "onset_of_direct_absorption_at_10_per_μm_eV": 2.3, "direct_absorption_at_589_nm_per_μm": 5.2, "efficiency_of_an_ideal_solar_cell_0.5_μm_thick_by_direct_absorption_percent": 9.3}, "ground_state": {"method": "r²SCAN+rVV10", "program": "dft", "energy_above_hull_meV_per_atom": 0, "magnetic_order": "none"}, "notes_on_the_results": {"notes": ["Every transition is moved up by 0.36 eV, which makes the least direct gap 1.24 eV, as in HSE06. The band gap in HSE06 is 0.87 eV, and without phonons nothing is absorbed between the two.", "The transition across r²SCAN+rVV10's least direct gap, at Γ, is forbidden or nearly so: its Kane energy 2|p|²/m is under 0.01 eV. The first transition at that point whose mean Kane energy is 1 eV or more lies 0.66 eV higher.", "Direct absorption that is under 1 per μm, but can still matter in a thick piece, begins at the least direct gap of 1.24 eV.", "Some polarisation reaches 1 per μm at 1.91 eV, and at 2.08 eV all of them do, a spread of 0.17 eV. By axis, it is first reached at 1.91 eV across c and 2.08 eV along c.", "Up to 8 eV, the mean ε₂, smoothed by 0.1 eV, has peaks of 8.4 at 3.0 eV and 4.8 at 5.8 eV.", "Light of 589 nm lies above the direct gap, so the index there is the real part of a complex one, which we haven't tested and which can change fast with the wavelength. The mean index rises by 0.0915 from 656 to 486 nm, for an Abbe number of 22.8, which doesn't count, since the crystal absorbs at or near those wavelengths.", "Sunlight (AM1.5G) offers 52.1 mA/cm² above the band gap of 0.87 eV, of which a film 500 nm thick on a mirror, with no reflection at its front, absorbs 18.1 by direct transitions. With only the radiative loss of a perfect absorber with that gap, a film's efficiency would be 9.3%. With so indirect a gap a real film also absorbs with a phonon's help, as silicon does, and could be far more efficient.", "Spin–orbit coupling, which is left out, narrows the least direct gap by 0.12 eV, and may move the onsets by as much.", "The onsets share the error of HSE06's gap. In our tests on 27 semiconductors to which it gave under 1 eV, HSE06 missed the measured gap by 0.2 eV on average.", "The remaining notes are on the crystal's structure and ground state.", "At its size, the gap in r²SCAN+rVV10 is typically 20 to 40% too narrow, by our tests, and can be under half the real one."]}, "run_times": {"this_property": ["HSE06 single point with band energies (7 atoms, 49 k-points, bands at 2 k-points): 16 s on 32 vCPUs (Intel Xeon).", "r²SCAN+rVV10 single point with independent-particle optics, 2 runs (7 atoms, 108 k-points): 57 s (1 k-point for the optics, 14 empty bands) and 15 min (54 empty bands, k·p interpolation between the k-points) on 4 vCPUs (Intel Xeon).", "Together these used 71 vCPU-minutes."]}}